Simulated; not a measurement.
{"material": "amorphous SiO₂/largely crystalline HfO₂ with an oxide layer of 75% P and 25% Nd", "family": "dipole layers between amorphous silica and largely crystalline hafnia", "design": {"dopant": "P", "codopant": "Nd", "share": 25}, "added_cations_1e14_per_cm2": {"Nd": 1.81, "P": 5.44}, "method": "Learned potentials made this structure. NEP89 quenched the two films, and PET-MAD relaxed them, and then, with every mass set to 25 u, melted the middle of the stack at 5000 K, held it at 3200 K for 4.5 ps, cooled it to 1400 K in 9 ps and then to 100 K, and relaxed it. r²SCAN in our DFT code at 500 eV (PAW, Γ point, dipole correction) then relaxed it for up to 12 steps, towards 0.12 eV/Å. Atoms tagged 0 stayed where the potentials put them, and those tagged 2 moved as one body. The undoped stacks' and crystalline oxides' values were calculated beforehand in our DFT code, with the same PAW files. A threshold shift is the vacuum step of a blank, which is the same stack with a layer of HfO₂, less this stack's. The learned potential is poor for open 4f shells, so it melted La in place of Nd, and only the DFT relaxation tells the two apart. There Nd is trivalent, with its 4f electrons held in the core, so their levels are left out of the gap. In trials with P alone, no chain of bonds joined the silica to the hafnia in 3 of 16 cells. The shift of such a cell is that of two separate faces with the oxide between them, and not of a bonded gate stack.", "check_against_measurements": "This method missed its check: for six elements, differences between mean shifts were 0.32 V off, where 0.25 was allowed and predicting no change gives 0.44. That supports a large change's direction, and not its size. The other quantities are unchecked. No measured shift was compared for Nd. No measured shift was compared for P.", "limits": "There is no silicon channel, gate metal or fixed charge, and the layer was put at the interface by hand. The potentials have no explicit long-range electrostatics. PET-MAD's energies favour large dipoles more than r²SCAN's do, so it probably exaggerates differences between layers. The slab's free faces can set its gap. The melt's height is fixed by an assumed volume for each oxide, which the added thickness mostly repeats.", "note": "This is one small glass. Its step scatters from glass to glass by 0.6 to 1.2 V, depending on the layer, so only the mean of many is a prediction. A state's shares are as our DFT code divides it among the atoms, and another division would give other shares.", "caution": "Some of these results are doubtful; see the notes after them.", "zero_of_the_shifts": "The blank only adds HfO₂ to HfO₂, which should shift nothing, yet its vacuum step lies 0.26 ± 0.05 V from that of the stack with no layer, for an unknown cause. So the zero of these shifts is unsure by about that much, and those from the blank were mostly more negative than the measured ones.", "threshold_shift_of_all_cells_V": {"mean": -0.706, "standard_error": 0.099, "cells": 126, "mean_from_the_stack_with_no_layer": -0.432}, "r2SCAN": {"vacuum_step_hafnia_less_silica_eV": 1.321, "slab_gap_eV": 1.706, "highest_filled_state_shares": {"Si": 0.0, "O": 0.96, "Hf": 0.04, "Nd": 0.0, "P": 0.0}, "lowest_empty_state_shares": {"Si": 0.48, "O": 0.51, "Hf": 0.0, "Nd": 0.0, "P": 0.0}, "threshold_shift_V": -2.926, "largest_force_left_eV_per_angstrom": 0.083, "dopants": {"Nd": {"effective_coordination_number": 5.95, "oxygen_bond_angstrom": 2.399, "share_of_its_oxygens_on_Si": 0.0, "share_of_its_oxygens_on_Hf": 0.77}, "P": {"effective_coordination_number": 3.9, "oxygen_bond_angstrom": 1.536, "share_of_its_oxygens_on_Si": 0.29, "share_of_its_oxygens_on_Hf": 0.58}}, "Si_O_Si_bridges": 42, "oxygens_on_one_Si": 11, "O_O_bonds": 0}, "structure_from_the_learned_potentials": {"cell_angstrom": [10.5, 10.5, 30.0], "elements": "Si Si O O Si O O Si O Si Si Si O O O O Si Si O O O O Si O O O O O Si O Si O O O O O Si O Si O Si O O O O O O O O O Si O Si Si Si Si O Si O O O O O Si Si O O O O O O Si O Hf O Hf O O O O O O O O O Hf O Hf Hf O O O O O O Hf Hf O Hf Hf O O O O O O Hf Hf O Hf Hf Hf O O Hf O Hf O O Hf O Hf O O Hf Hf O Hf O O O O O O Hf O O O O Hf O Hf O O Nd O P O P O O P O O P O O O O O P O Nd O O O O O P O", "tags": "01100001000110100010110101011010010101101011100000010111000111101101010122212111112121121221121211112112222111212221222222221211222111221122111111111111111111111111111111", "positions_angstrom": [[4.136, 7.156, 6.229], [9.179, 10.043, 13.365], [7.619, 3.138, 11.192], [8.192, 3.64, 8.547], [0.783, 10.255, 5.881], [3.46, 0.611, 8.913], [5.888, 6.121, 8.448], [2.79, 6.63, 10.535], [10.328, 5.417, 7.826], [1.398, 2.364, 6.375], [1.23, 7.497, 5.8], [6.174, 0.209, 14.325], [9.951, 8.911, 14.142], [1.045, 3.868, 5.951], [3.102, 2.588, 10.382], [9.166, 0.664, 8.746], [3.33, 0.616, 7.306], [4.938, 7.411, 8.844], [5.494, 9.492, 15.219], [4.761, 0.127, 6.766], [5.311, 3.036, 12.796], [7.04, 6.961, 14.47], [5.347, 4.935, 7.426], [3.091, 0.13, 11.541], [4.253, 4.158, 8.335], [6.043, 1.543, 15.195], [7.31, 9.97, 6.982], [1.389, 6.819, 9.752], [8.975, 8.179, 10.958], [4.71, 5.647, 6.11], [8.71, 3.602, 10.086], [0.608, 2.029, 7.756], [0.932, 1.259, 5.246], [1.122, 0.713, 9.998], [3.703, 7.352, 7.788], [3.003, 5.057, 10.474], [5.804, 9.42, 7.05], [5.42, 4.039, 10.45], [7.562, 6.357, 13.058], [8.168, 1.87, 6.601], [0.0, 1.489, 9.152], [9.794, 10.191, 6.477], [9.34, 9.545, 11.674], [5.275, 0.26, 12.97], [10.131, 3.34, 12.731], [0.265, 6.257, 5.357], [1.03, 7.616, 7.43], [5.348, 8.243, 5.982], [2.071, 10.156, 6.899], [5.714, 8.797, 8.554], [7.937, 3.423, 6.974], [10.011, 2.665, 10.11], [8.584, 0.428, 7.224], [2.7, 1.017, 10.262], [3.938, 3.888, 9.894], [9.944, 4.871, 12.28], [6.418, 3.913, 6.797], [10.377, 4.962, 6.264], [2.784, 7.264, 5.372], [4.187, 7.399, 10.245], [0.901, 5.542, 12.323], [9.346, 4.986, 10.762], [6.582, 5.288, 12.422], [0.256, 6.779, 8.595], [3.654, 0.285, 13.062], [7.843, 7.436, 11.781], [2.973, 2.084, 6.676], [9.534, 7.631, 9.56], [0.846, 8.879, 5.03], [9.046, 5.754, 13.281], [8.918, 4.305, 6.019], [6.248, 3.811, 11.804], [3.626, 0.263, 24.906], [10.246, 7.261, 23.442], [6.112, 2.011, 23.142], [8.975, 5.292, 20.713], [6.11, 5.51, 23.15], [5.012, 7.14, 21.3], [6.333, 6.918, 17.012], [7.793, 5.121, 15.999], [0.024, 5.588, 15.74], [2.177, 6.892, 20.306], [0.861, 9.009, 23.15], [9.835, 5.728, 19.014], [0.859, 5.512, 23.156], [0.054, 7.536, 15.561], [7.643, 10.225, 13.801], [2.333, 2.012, 24.534], [3.876, 3.378, 14.198], [8.875, 3.76, 24.911], [8.836, 2.016, 22.947], [7.692, 8.341, 19.917], [0.017, 2.836, 17.947], [3.588, 2.018, 22.95], [9.816, 0.241, 21.412], [10.246, 3.761, 23.439], [3.084, 2.158, 20.87], [1.912, 5.475, 17.785], [6.91, 3.21, 15.99], [9.902, 2.042, 20.623], [6.111, 9.01, 23.147], [1.073, 8.076, 17.117], [10.327, 3.877, 21.365], [3.587, 9.009, 22.954], [3.624, 3.76, 24.909], [8.833, 5.51, 22.954], [2.332, 5.51, 24.539], [5.999, 7.372, 19.641], [2.537, 3.94, 20.416], [9.322, 8.907, 20.751], [2.332, 9.009, 24.538], [0.874, 6.909, 18.866], [8.875, 0.264, 24.901], [8.873, 7.261, 24.912], [7.581, 9.009, 24.535], [9.924, 7.102, 21.325], [10.249, 0.261, 23.434], [6.434, 3.76, 24.96], [3.583, 5.51, 22.952], [7.583, 2.012, 24.531], [3.623, 7.26, 24.907], [4.999, 0.262, 23.436], [6.436, 0.263, 24.96], [1.183, 3.759, 24.966], [0.935, 4.151, 16.63], [7.581, 5.51, 24.537], [7.049, 5.562, 20.052], [6.37, 3.529, 19.684], [1.186, 0.262, 24.96], [1.183, 7.263, 24.97], [6.433, 7.261, 24.963], [1.589, 7.05, 14.254], [1.35, 1.462, 20.231], [0.3, 8.86, 19.418], [4.995, 3.76, 23.435], [8.835, 9.007, 22.952], [4.954, 3.647, 21.146], [4.595, 5.927, 19.066], [0.861, 2.013, 23.147], [4.996, 7.259, 23.436], [6.02, 3.644, 17.76], [3.534, 5.618, 20.784], [8.261, 3.288, 20.158], [10.475, 0.579, 16.834], [1.71, 10.301, 18.197], [3.335, 9.97, 16.485], [2.064, 6.206, 13.139], [8.364, 2.043, 16.893], [3.969, 9.116, 15.416], [9.292, 0.973, 18.967], [8.646, 7.508, 16.294], [9.679, 2.506, 13.998], [3.07, 5.122, 13.443], [3.289, 9.477, 14.01], [5.087, 0.38, 19.776], [5.216, 9.437, 19.301], [3.794, 1.081, 19.161], [8.243, 2.853, 14.267], [2.721, 3.774, 15.848], [3.083, 1.612, 13.744], [7.45, 6.602, 16.036], [9.86, 1.035, 13.44], [4.148, 5.59, 16.843], [6.25, 1.344, 19.547], [3.884, 7.638, 15.647], [4.672, 0.485, 21.275], [0.156, 2.796, 15.091], [2.617, 7.173, 12.062], [9.626, 1.589, 17.594], [5.318, 4.232, 15.237]]}, "structure_after_r2SCAN": {"cell_angstrom": [10.5, 10.5, 30.0], "elements": "Si Si O O Si O O Si O Si Si Si O O O O Si Si O O O O Si O O O O O Si O Si O O O O O Si O Si O Si O O O O O O O O O Si O Si Si Si Si O Si O O O O O Si Si O O O O O O Si O Hf O Hf O O O O O O O O O Hf O Hf Hf O O O O O O Hf Hf O Hf Hf O O O O O O Hf Hf O Hf Hf Hf O O Hf O Hf O O Hf O Hf O O Hf Hf O Hf O O O O O O Hf O O O O Hf O Hf O O Nd O P O P O O P O O P O O O O O P O Nd O O O O O P O", "tags": "01100001000110100010110101011010010101101011100000010111000111101101010122212111112121121221121211112112222111212221222222221211222111221122111111111111111111111111111111", "positions_angstrom": [[4.136, 7.156, 6.229], [9.365, 9.746, 13.392], [7.534, 2.928, 11.07], [8.192, 3.64, 8.547], [0.783, 10.255, 5.881], [3.46, 0.611, 8.913], [5.888, 6.121, 8.448], [2.772, 6.581, 10.521], [10.328, 5.417, 7.826], [1.398, 2.364, 6.375], [1.23, 7.497, 5.8], [6.321, -0.174, 14.251], [10.125, 8.574, 14.117], [1.045, 3.868, 5.951], [3.127, 2.538, 10.411], [9.166, 0.664, 8.746], [3.33, 0.616, 7.306], [4.938, 7.411, 8.844], [5.634, 9.101, 15.113], [4.761, 0.127, 6.766], [5.268, 2.708, 12.657], [7.118, 6.701, 14.498], [5.347, 4.935, 7.426], [3.174, 0.001, 11.502], [4.253, 4.158, 8.335], [6.218, 1.147, 15.127], [7.31, 9.97, 6.982], [1.374, 6.904, 9.768], [9.012, 7.94, 10.996], [4.71, 5.647, 6.11], [8.678, 3.505, 10.093], [0.608, 2.029, 7.756], [0.932, 1.259, 5.246], [1.15, 0.678, 9.998], [3.703, 7.352, 7.788], [2.881, 5.015, 10.293], [5.804, 9.42, 7.05], [5.358, 4.11, 10.508], [7.643, 6.073, 13.109], [8.168, 1.87, 6.601], [0.026, 1.451, 9.158], [9.794, 10.191, 6.477], [9.458, 9.28, 11.686], [5.416, -0.088, 12.891], [10.275, 3.09, 12.699], [0.265, 6.257, 5.357], [1.03, 7.616, 7.43], [5.348, 8.243, 5.982], [2.071, 10.156, 6.899], [5.714, 8.797, 8.554], [7.937, 3.423, 6.974], [10.024, 2.631, 10.085], [8.584, 0.428, 7.224], [2.734, 0.961, 10.298], [3.914, 3.86, 9.896], [10.002, 4.627, 12.318], [6.418, 3.913, 6.797], [10.377, 4.962, 6.264], [2.784, 7.264, 5.372], [4.168, 7.366, 10.233], [0.916, 5.383, 12.244], [9.293, 4.836, 10.845], [6.659, 4.989, 12.514], [0.256, 6.779, 8.595], [3.796, -0.046, 13.026], [7.918, 7.162, 11.829], [2.973, 2.084, 6.676], [9.478, 7.484, 9.52], [0.846, 8.879, 5.03], [9.122, 5.472, 13.363], [8.918, 4.305, 6.019], [6.208, 3.603, 11.787], [4.096, -0.35, 24.678], [10.715, 6.648, 23.214], [6.582, 1.399, 22.914], [9.384, 4.654, 20.462], [6.579, 4.898, 22.921], [5.462, 6.527, 21.085], [6.472, 6.57, 17.014], [7.876, 4.79, 15.921], [0.143, 5.247, 15.797], [2.579, 6.31, 20.287], [1.33, 8.396, 22.922], [10.377, 4.943, 18.745], [1.328, 4.899, 22.927], [0.195, 7.188, 15.601], [7.809, 9.882, 13.765], [2.802, 1.399, 24.306], [3.883, 3.044, 14.183], [9.344, 3.147, 24.683], [9.305, 1.404, 22.718], [8.085, 7.769, 19.664], [0.333, 2.233, 17.846], [4.058, 1.405, 22.722], [10.187, -0.343, 21.208], [10.715, 3.148, 23.211], [3.414, 1.503, 20.671], [2.28, 5.2, 17.713], [7.058, 2.818, 15.88], [10.214, 1.448, 20.425], [6.58, 8.397, 22.919], [1.248, 7.665, 17.118], [10.742, 3.262, 21.125], [4.056, 8.396, 22.725], [4.093, 3.148, 24.68], [9.302, 4.897, 22.726], [2.801, 4.897, 24.311], [6.382, 6.808, 19.392], [2.986, 3.298, 20.176], [9.646, 8.344, 20.603], [2.801, 8.397, 24.309], [1.203, 6.452, 18.956], [9.344, -0.349, 24.673], [9.342, 6.648, 24.684], [8.05, 8.396, 24.307], [10.359, 6.476, 20.954], [10.718, -0.352, 23.206], [6.903, 3.147, 24.732], [4.053, 4.897, 22.724], [8.052, 1.399, 24.303], [4.093, 6.647, 24.679], [5.468, -0.351, 23.208], [6.905, -0.35, 24.732], [1.653, 3.146, 24.738], [1.06, 3.903, 16.806], [8.05, 4.897, 24.309], [7.491, 4.991, 19.749], [6.709, 2.994, 19.482], [1.655, -0.351, 24.732], [1.652, 6.65, 24.742], [6.902, 6.649, 24.735], [1.715, 6.649, 14.29], [1.674, 0.861, 20.015], [0.721, 8.412, 19.399], [5.464, 3.148, 23.207], [9.304, 8.394, 22.724], [5.4, 3.11, 20.97], [4.952, 5.352, 18.895], [1.33, 1.4, 22.919], [5.465, 6.646, 23.208], [6.168, 3.198, 17.6], [3.958, 5.003, 20.613], [8.589, 2.694, 19.999], [10.578, 0.09, 16.546], [1.831, 9.886, 18.02], [3.446, 9.441, 16.357], [2.131, 5.892, 13.1], [8.578, 1.722, 16.831], [4.125, 8.652, 15.274], [9.56, 0.381, 18.758], [8.773, 7.165, 16.294], [9.85, 2.217, 13.976], [3.078, 4.732, 13.266], [3.454, 9.071, 13.868], [5.408, -0.202, 19.509], [5.606, 8.864, 19.048], [4.048, 0.41, 18.945], [8.394, 2.529, 14.181], [2.797, 3.492, 15.815], [3.222, 1.21, 13.822], [7.58, 6.273, 16.017], [10.038, 0.746, 13.41], [4.376, 5.178, 16.74], [6.502, 0.827, 19.21], [4.108, 7.161, 15.432], [5.081, -0.098, 21.023], [0.304, 2.526, 15.07], [2.704, 6.934, 12.099], [9.832, 1.094, 17.412], [5.426, 3.809, 15.107]]}, "notes_on_the_results": {"known_limit": "Where our DFT code holds a lanthanide's 4f shell in the core, it uses pslibrary's PAW files with an added f projector. That projector was set by agreement with VASP, so a repeat in VASP isn't wholly independent. "}, "run_times": ["melt and quench of 2 cells with the learned potential PET-MAD, 64 runs (170 atoms): 2,519 to 5,143 s each on 4 vCPUs (AMD EPYC, Intel Xeon).", "r²SCAN relaxation in our DFT code, 127 runs (170 atoms): 147 to 1,183 s each on 16 vCPUs (AMD EPYC, Intel Xeon).", "HSE06 single point in our DFT code, 4 runs (170 atoms): 701 to 963 s each on 16 vCPUs (Intel Xeon).", "r²SCAN relaxation in our DFT code (170 atoms): 905 s on 16 vCPUs (Intel Xeon)."]}